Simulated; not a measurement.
{"formula": "KPb2UBr8", "space_group": "P2/m", "property": "effective masses", "method": {"name": "r²SCAN+U without spin–orbit coupling or phonons, as the bare bands' conductivity masses, averaged over each edge's carriers at 300 K", "program": "The DFT code and BoltzTraP2 26.3.1"}, "notes": ["A carrier's mass is the harmonic mean over directions.", "The distance to the next band is the least at one k-point, among the states within 0.1 eV of the edge.", "A density-of-states mass is that of one band with both spins which would hold as many carriers.", "The moments are held in their order, which a real crystal may have lost at 300 K. Another order, even of nearly the same energy, can halve or double a heavy mass.", "Values are capped at 50 mₑ. A heavier mass is only rough, and the interpolation's noise can make it far too light.", "These masses can depend strongly on the U, and with the same U two codes differed by a quarter in one of our tests. Real carriers in such a crystal may hop as small polarons, which are left out.", "In reality an actinide's 5f bands are much changed by spin–orbit coupling and by correlation, which are left out, so the figures for any edge that is made of them are only a rough guide.", "Coordinates of k are in the reciprocal axes of the conventional cell.", "The remaining notes are on the crystal's structure and ground state.", "The ground state's moments on uranium are the spins alone, without the orbital moments that spin–orbit coupling brings. The real moments on uranium, and their order, may be quite different, or they may vanish.", "Without spin–orbit coupling, the gap in r²SCAN+U of a compound of Pb, Bi or Po can be far wider than the real one, as it is in PbTe and Bi₂Te₃.", "With spin–orbit coupling a gap in r²SCAN+U is usually too narrow, so it needn't be nearer the real one than the gap without.", "r²SCAN+U can choose the wrong magnetic order, or give one to a crystal that really has none."], "caution": "Some of these results are doubtful; see the notes after them.", "structure": {"cell": {"a": 6.886, "b": 9.222, "c": 7.232, "beta": 90.61}, "sites": [["K", "1a", 0, 0, 0], ["Pb", "2l", 0.5, 0.2448, 0.5], ["U", "1b", 0, 0.5, 0], ["Br", "2m", 0.2646, 0, 0.6353], ["Br", "2n", 0.242, 0.5, 0.665], ["Br", "4o", 0.2486, 0.272, 0.1528]], "relaxed_in": "r²SCAN+U (U = 1 eV on uranium)", "starting_structure": "a calculated one from the Alexandria database"}, "values": {"electron_mass_mₑ": 0.78, "electron_masses_by_direction_mₑ": {"along b": 0.36, "at 10° from c": 1.3, "at 10° from the normal to the bc plane": 3.8}, "electron_density_of_states_mass_mₑ": 1.2, "effective_density_of_conduction_states_at_300_K_per_cm3": 3.2e+19, "conduction_bottom_at": "zone-boundary point k = (0.5, 0, 0)", "distance_to_the_next_conduction_band_of_its_spin_eV": 0.22, "distance_to_the_conduction_bottom_of_the_other_spin_eV": 0.03, "hole_mass_mₑ": "over 50", "hole_masses_by_direction_mₑ": {"at 18° from [101]": 22, "at 15° from [10−1]": "over 50", "along b": "over 50"}, "hole_density_of_states_mass_mₑ": 17, "effective_density_of_valence_states_at_300_K_per_cm3": 1.7e+21, "valence_top_at": "zone-boundary point k = (0.5, 0, −0.5)", "distance_to_the_next_valence_band_of_its_spin_eV": 0.0, "distance_to_the_valence_top_of_the_other_spin_eV": 1.77}, "ground_state": {"method": "r²SCAN+U", "program": "dft", "energy_above_hull_meV_per_atom": 40, "magnetic_order": "ferromagnetic", "kind_of_order_is_decided_in_this_method": false}, "notes_on_the_results": {"notes": ["Spin–orbit coupling, which is left out, takes much of r²SCAN+U's gap, so the real masses may be far from these, and even several times lighter.", "The valence band comes within 0.02 eV of its top at the zone-boundary point k = (0.5, 0, 0) too.", "Holes, whose edge lies at the zone-boundary point k = (0.5, 0, −0.5): 22.5 mₑ at 18° from [101], 81 at 15° from [10−1] and 830 along b, with a harmonic mean of 52. Their band comes within 0.02 eV of that edge at the zone-boundary point k = (0.5, 0, 0), where the gap counts as direct. Their density-of-states mass, that of one band with both spins which would hold as many carriers as all their valleys do, is 16.9 mₑ. At the edge's own wavevector, the next band of its spin lies 0.03 eV lower. Among the states within 0.1 eV of the edge, that vertical distance falls to zero. The other spin's edge lies about 1.77 eV lower.", "The remaining notes are on the crystal's structure and ground state.", "The magnetic order is undecided, since the lowest states are too close to rank with confidence."], "on_the_method": {"known_error": "We have no test on magnets or on bands as narrow as its holes', whose masses depend strongly on the functional and the U, and whose real carriers often hop as small polarons."}}, "run_times": {"this_property": ["r²SCAN+U single point with band energies, 6 runs (12 atoms, 96 k-points, spin-polarised): from 72 s (bands at 40 k-points) to 3.8 min (bands at 320 k-points) on 16 vCPUs (Intel Xeon), summing to 15 min.", "BoltzTraP2, band interpolation and Boltzmann transport (12 atoms, 6 bands, 768 irreducible k-points): 21 s on 4 vCPUs (AMD EPYC).", "Together these used 4.0 vCPU-hours."]}}